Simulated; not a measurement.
{"formula": "Ta6FeRu", "space_group": "I4/mmm", "property": "relaxed structure and formation energy", "method": {"name": "r²SCAN", "program": "dft", "known_error": "On magnetic metals in our tests, it missed measured formation enthalpies by 0.08 eV per atom and volumes by 2% on average. Its competing phases and elements may have used any of our builds. Put on one zero, their energies agreed within 0.13 meV per atom in nine of ten, but about one magnetic run in fifty ended in another state."}, "notes": ["A learned potential took the relaxation's first steps, and DFT finished it. No distortion of lower symmetry was looked for, except any that an order of spins or orbitals brings, so the crystal may be unstable against one.", "The values with spin–orbit coupling rest on a further run, with no atom moved and the spins started along c. All the others leave it out.", "The hull is built from a list of measured and predicted phases of these elements, in the same method. Most of those were relaxed by a learned potential and then loosely by DFT, which in a few left the potential's cell as it was.", "In our tests the cohesive energies of 22 transition metals missed by 0.4 eV per atom on average, and a compound carries its elements' errors in proportion.", "The states at the Fermi level are averaged over about 0.1 eV.", "A label such as Ta1 counts that element's sites, in the structure's order.", "The formation energy is relative to bcc Ta, ferromagnetic bcc Fe and hcp Ru.", "Our list of phases has no other structure of this formula, so none was compared.", "r²SCAN puts the magnetic metals Cr, Fe and Co too low in energy beside many of their compounds, so one that has been made can seem unstable, most of all where that element is among its competing phases. In our tests, the formation energies of CoSb, Co₂P, Zr₂Co, HfCo₂, FeGe, FeSi and Cr₃Si lay about 0.1 to 0.2 eV per atom above measured ones, but those of Pt's alloys with Cr or Fe (CrPt₃, FePt, FePt₃ and Fe₃Pt) lay about as far below.", "r²SCAN can give a metal moments that are too large, or that the real one lacks, and can choose the wrong order."], "structure": {"cell": {"a": 4.512, "c": 13.041}, "sites": [["Ta", "4e", 0, 0, 0.2491], ["Ta", "8g", 0, 0.5, 0.1188], ["Fe", "2a", 0, 0, 0], ["Ru", "2b", 0, 0, 0.5]], "relaxed_in": "r²SCAN", "before_relaxation": {"source": "a calculated one from the Alexandria database", "space_group": "I4/mmm", "cell": {"a": 4.534, "c": 13.05}, "sites": [["Ta", "4e", 0, 0, 0.2492], ["Ta", "8g", 0, 0.5, 0.1194], ["Fe", "2a", 0, 0, 0], ["Ru", "2b", 0, 0, 0.5]]}}, "values": {"formation_energy_eV_per_atom": -0.157, "energy_above_hull_meV_per_atom": 38, "cohesive_energy_eV_per_atom": 7.49, "band_gap_eV": 0.0, "states_at_fermi_level_per_eV_per_atom": 0.46, "unenhanced_sommerfeld_coefficient_mJ_per_K2_per_mol_of_atoms": 1.08, "density_g_per_cm3": 15.54, "volume_Å3_per_atom": 16.59, "magnetic_order": "antiferromagnetic", "kind_of_order_is_decided_in_this_method": true, "net_moment_μB_per_formula_unit": 0.0, "formation_energy_with_spin_orbit_eV_per_atom": -0.166, "band_gap_with_spin_orbit_eV": 0.0, "states_at_fermi_level_with_spin_orbit_per_eV_per_atom": 0.47, "dimensions_of_bonding": 3, "is_polar": false, "nearest_neighbours_Å": {"Ta–Fe": 2.74, "Ta–Ru": 2.74, "Ta–Ta": 2.83}, "neighbours": {"Ta1": "12 Ta (4 at 2.83, 4 at 2.84 and 4 at 3.19 Å), 1 Fe at 3.25 Å and 1 Ru at 3.27 Å", "Ta2": "2 Fe at 2.74 Å, 2 Ru at 2.74 Å and 10 Ta at 2.83 to 3.42 Å", "Fe": "10 Ta (8 at 2.74 and 2 at 3.25 Å) and 4 Ru at 3.19 Å", "Ru": "10 Ta (8 at 2.74 and 2 at 3.27 Å) and 4 Fe at 3.19 Å"}, "lowest_mixture_of_other_formulas": [{"formula": "Ta5Ru", "space_group": "C2/m", "share_of_atoms": 0.75, "formation_energy_eV_per_atom": -0.229, "structure_is_from": "Alexandria"}, {"formula": "Ta7Fe6", "space_group": "R-3m", "share_of_atoms": 0.125, "formation_energy_eV_per_atom": -0.089, "structure_is_from": "the Materials Project"}, {"formula": "Ta6Fe7", "space_group": "R-3m", "share_of_atoms": 0.125, "formation_energy_eV_per_atom": -0.094, "structure_is_from": "the Materials Project"}], "energy_above_that_mixture_meV_per_atom": 38}, "run_times": {"relaxation_and_ground_state": ["The learned potential PET-OMat, first guess at the structure, which DFT may not use (8 atoms): 15 s on 4 vCPUs (Intel Xeon).", "r²SCAN single point, 9 runs: from 9 s (8 atoms, 75 k-points, spin-polarised) to 37 s (8 atoms, 800 k-points, spin-polarised) on 4 vCPUs (AMD EPYC), summing to 2.9 min.", "r²SCAN single point, 6 runs (16 atoms, spin-polarised): from 12 s (196 k-points, light settings) to 27 s (288 k-points, light settings) on 16 vCPUs (AMD EPYC), summing to 1.8 min.", "r²SCAN relaxation, 2 runs (spin-polarised): 10 s (8 atoms, 256 k-points, 6 steps) and 15 s (16 atoms, 128 k-points, 4 steps) on 16 vCPUs (AMD EPYC).", "r²SCAN single point with band energies (16 atoms, 392 k-points, bands at 103 k-points, spin-polarised): 42 s on 16 vCPUs (AMD EPYC).", "r²SCAN single point with density of states (16 atoms, 147 k-points, 1,176-point k-mesh for the density of states, spin-polarised): 27 s on 16 vCPUs (AMD EPYC).", "r²SCAN+SOC single point with density of states (16 atoms, 147 k-points, 1,176-point k-mesh for the density of states): 85 s on 16 vCPUs (AMD EPYC).", "Together these used 88 vCPU-minutes."]}}